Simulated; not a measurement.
{"formula": "BaO2", "space_group": "I4/mmm", "property": "vacancy", "of": {"defect": "O vacancy", "charge": 0}, "method": {"name": "r²SCAN supercell, relaxed in a fixed cell", "program": "dft", "known_error": "In 25 pure metals the vacancy's energy was 0.3 eV from the measured one on average and up to 1.1 eV off, and O's in twelve oxides 0.8 eV and up to 1.9; no alloy or metallic compound was checked, and of magnetic compounds only two oxides, whose O vacancies were 0.3 and 0.9 eV too high."}, "notes": ["It is in a supercell of 60 atoms that repeats every 10.9 Å.", "In the compound the chemical potential of O is at most its element's, and wherever it is lower, the vacancy costs less by as much.", "Only the neutral defect was calculated, though in a crystal with a gap a charged one may cost less.", "The remaining notes are on the crystal's structure and ground state.", "The gap in r²SCAN is typically 20 to 30% too narrow, by our tests."], "caution": "The crystal's structure or ground state is in some doubt; see the notes after the results.", "structure": {"cell": {"a": 3.81, "c": 6.858}, "sites": [["Ba", "2a", 0, 0, 0], ["O", "4e", 0, 0, 0.3921]], "relaxed_in": "r²SCAN", "starting_structure": "a measured one from the Crystallography Open Database"}, "values": {"formation_energy_with_its_atom_put_in_its_element_eV": 0.8, "the_same_with_no_atom_moved_eV": 1.27, "element_as": "O₂ molecules", "change_of_net_moment_muB": 0.0}, "ground_state": {"method": "r²SCAN", "program": "dft", "energy_above_hull_meV_per_atom": 0, "magnetic_order": "none"}, "notes_on_the_results": {"notes": ["Relaxing moves the nearest atom, O, by 0.55 Å inwards.", "The crystal's gap in r²SCAN is 2.69 eV, and the vacancy leaves no level deep in it, and no free electrons or holes.", "A learned potential (PET-OMat) gave DFT its first guess, and found no other low minimum by pushing the atoms around this vacancy. From the undistorted crystal, DFT reached the same energy.", "The remaining notes are on the crystal's structure and ground state.", "Learned potentials relaxed some other structures of this formula and put them higher, and DFT didn't calculate them, so one may still be lower."]}, "run_times": {"this_property": ["The learned potential PET-OMat, relaxations of a supercell with a vacancy (59 atoms, 1 defect position): 25 s on 16 vCPUs (Intel Xeon).", "r²SCAN relaxation in a fixed cell, 3 runs (2×2×2 k-mesh): from 37 s (60 atoms, 4 steps) to 1.7 min (59 atoms, 6 steps) on 16 vCPUs (AMD EPYC), summing to 3.2 min.", "r²SCAN single point, 5 runs (59 atoms): from 22 s to 28 s (both of those: 2×2×2 k-mesh, spin-polarised) on 16 vCPUs (AMD EPYC), summing to 2.1 min.", "r²SCAN single point, 3 runs: from 1 s (3 atoms, 160 k-points) to 25 s (59 atoms, 2×2×2 k-mesh) on 4 vCPUs (AMD EPYC), summing to 28 s.", "Together these used 93 vCPU-minutes.", "Its runs, timed or not, include those on the perfect crystal, but not any shared ones behind its element's energy."]}}